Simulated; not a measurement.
{"formula": "CuAlTeS", "space_group": "Cc", "property": "point defect", "of": {"defect": "Si on Al's site"}, "method": {"name": "DD-RSH-CAM supercell at one k-point, with the atoms held where r²SCAN left them after a search in PBEsol, and corrected for its size", "program": "VASP 6.6.1, with our DFT code for the band gap and the permittivities, and pydefect 0.10.1 for the correction", "known_error": "Seventeen donors' levels were 0.19 eV from measured ones on average, but the six deeper than 0.1 eV were 0.4 off and the worst 1.7."}, "notes": ["Charges from +1 to −3 were calculated, in a supercell of 48 atoms whose images lie 10.5 Å apart. There, at one mean-value k-point, away from Γ, VASP relaxed 17 defect structures with PBEsol, and then, with r²SCAN, the best at each charge that the defect held. A relaxation stops, often at its first step in the second functional, once it is predicted to gain under 4 meV more in the first or 8 meV in the second, and that gain is counted. One that runs out of steps may have up to 50 meV left. The size correction (after Kumagai and Oba) uses a static permittivity of 9.3 to 9.8 by axis.", "Only the nearest neighbours are listed, so longer bonds may be left out.", "The remaining notes are on the crystal's structure and ground state.", "r²SCAN puts Cu's and Ag's filled d levels too high, so such a compound's gap is typically 0.6 to 1.1 eV too narrow, and can close."], "caution": "Some of these results are doubtful; see the notes after them.", "values": {"host_band_gap_eV": 2.98, "stable_charges": [1, 0, -1], "transition_levels": [{"charges": "+1/0", "above_valence_band_eV": 1.95, "below_conduction_band_eV": 1.03}, {"charges": "0/-1", "above_valence_band_eV": 1.96, "below_conduction_band_eV": 1.02}]}, "structure": {"cell": {"a": 8.003, "b": 8.001, "c": 6.83, "beta": 124.73}, "sites": [["Cu", "4a", 0, 0.1511, 0], ["Al", "4a", 0.0449, 0.3941, 0.4986], ["Te", "4a", 0.148, 0.121, 0.7497], ["S", "4a", 0.15, 0.3788, 0.249]], "relaxed_in": "r²SCAN", "starting_structure": "a calculated one from the Open Quantum Materials Database"}, "ground_state": {"method": "r²SCAN", "program": "our DFT code", "energy_above_hull_meV_per_atom": 45, "magnetic_order": "none"}, "notes_on_the_results": {"notes": ["VASP then ran DD-RSH-CAM on five of the defect's structures and on the perfect cell, with the atoms held. Those are the states that were stable in r²SCAN or might become so, and the hybrid hasn't tested any other charge. The valence-band top is the perfect cell's highest level, moved by r²SCAN's step from its k-point to the true top, and the gap of 3.0 eV is DD-RSH-CAM's by our DFT code. These values leave out spin–orbit coupling, which narrows the ground state's gap by 0.02 eV. DD-RSH-CAM's share of exact exchange falls from 100% at short range to 13% at long range, which is the inverse of the crystal's electronic permittivity, and is half way between at 0.4 Å. In our tests DD-RSH-CAM gives Cu₂O its measured gap, but makes those of CuCl, CuBr and CuI 0.5 to 0.8 eV too wide.", "As the Fermi level rises through the gap, the defect's charge goes from +1 to 0, then −1. (+1/0) lies 1.95 eV above the valence-band top and 1.03 eV below the conduction-band bottom. (0/−1) lies 1.96 eV above the valence-band top and 1.02 eV below the conduction-band bottom.", "Counting from the valence-band top, the study from r²SCAN's energies, in HSE06's gap of 2.5 eV, has (+1/0) at 1.56 eV; (0/−1) at 1.57 eV. That puts (+1/0) 0.92 eV and (0/−1) 0.91 eV below HSE06's conduction-band bottom.", "At a charge of +1, it has 2 S at 2.22 Å and 2 Te at 2.54 Å, where Al had 2 S at 2.30 Å and 2 Te at 2.61 Å. At a charge of 0, with one unpaired electron and 73% of the atoms' spin on one Si, two S and one Te, it has 2 S at 2.36 to 2.40 Å and 2 Te at 2.65 Å, where Al had 2 S at 2.30 Å and 2 Te at 2.61 Å. At a charge of −1, it has 1 S at 2.27 Å, 1 Cu at 2.46 Å, 2 Te at 2.59 to 2.62 Å and 1 Al at 2.64 Å, where Al had 2 S at 2.30 Å and 2 Te at 2.61 Å (of which 1 S is now 3.95 Å away), and lies 1.7 Å off the site.", "The charge 0 is stable by only 0.01 eV, which is within this method's error, so it may not be stable at all."]}, "run_times": {"this_property": ["Our DFT code, r²SCAN DFPT permittivity and Born charges with their ground state (8 atoms, 80 k-points, 288-point k-mesh for the density and further k-points of its own for the field's response): 57 s on 16 vCPUs (AMD EPYC).", "Our DFT code, RPA@r²SCAN dielectric matrix at one q-point with its ground state (8 atoms, 4 k-points, 750 empty bands, 150 eV screening cutoff): 12 s on 16 vCPUs (AMD EPYC).", "Our DFT code, DD-RSH-CAM single point (8 atoms, 60 k-points): 34 s on 16 vCPUs (AMD EPYC 9R45).", "Our DFT code, DD-RSH-CAM's screened stand-in single point with band energies (8 atoms, 60 k-points, bands at 2 k-points): 93 s on 16 vCPUs (Intel Xeon).", "Our DFT code, r²SCAN single point (8 atoms, 60 k-points): 6 s on 4 vCPUs (AMD EPYC 9R45).", "Our DFT code, HSE06 single point with band energies (8 atoms, 60 k-points, bands at 2 k-points): 96 s on 16 vCPUs (Intel Xeon).", "Our DFT code, r²SCAN single point with band energies (8 atoms, 5×5×5 k-mesh, bands at 4 k-points): 8 s on 4 vCPUs (AMD EPYC 9R45).", "Our DFT code, r²SCAN DFPT Γ-point phonons, permittivity and Born charges with their ground state (8 atoms, 80 k-points, 288-point k-mesh for the density and further k-points of its own for the field's response): 86 s on 16 vCPUs (AMD EPYC).", "pydefect, finite-size charge corrections, 22 runs: 1 to 3 s each on 4 vCPUs (AMD EPYC), summing to 46 s.", "Its runs, timed or not, include those on the perfect crystal, and the semilocal search for the defect's structures."]}}